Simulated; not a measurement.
{"formula": "TaCl3", "space_group": "C2/m", "property": "relaxed structure and ground state", "method": {"name": "vdW-DF2", "program": "VASP 6.6.1", "in_general": "The crystal is relaxed with density functional theory in VASP, a plane-wave PAW code, using vdW-DF2, a nonlocal van der Waals functional, with spin. DFT starts from a learned potential's guess (PET-MAD or PET-OMat) where that lies near the starting structure, and from the starting structure too where the guess goes far. A few collinear magnetic orders are tried wherever a moment survives, and the relaxation keeps the starting symmetry unless such an order lowers it. All this is at 0 K, for perfectly ordered crystals, without zero-point energy, spin–orbit coupling or a Hubbard U. VASP gives the energies, forces and stresses, and our own optimiser moves the atoms and the cell, with the stress corrected for the finite cutoff.", "caveats": ["We have no measured structure of TaCl₃. This layered one is hypothetical, and may not be the solid that was measured."]}, "values": {"volume_Å3_per_atom": 25.19, "density_g_per_cm3": 4.73, "formation_energy_eV_per_atom": -1.433, "band_gap_eV": 0.31, "least_direct_gap_eV": 0.36, "magnetic_order": "none"}, "structure": {"cell": {"a": 6.358, "b": 10.147, "c": 6.519, "beta": 106.59}, "sites": [["Ta", "4g", 0, 0.1316, 0], ["Cl", "4i", 0.2573, 0, 0.2809], ["Cl", "8j", 0.2418, 0.3301, 0.2219]], "relaxed_in": "vdW-DF2", "starting_structure": "a calculated one from the Alexandria database", "before_relaxation": {"space_group": "C2/m", "cell": {"a": 6.27, "b": 9.908, "c": 7.111, "beta": 105.27}, "sites": [["Ta", "4g", 0, 0.1333, 0], ["Cl", "4i", 0.2424, 0, 0.2536], ["Cl", "8j", 0.2338, 0.3306, 0.1957]]}}, "notes_on_the_results": {"notes": ["Relaxed TaCl₃: space group C2/m, 8 atoms in the primitive cell, 25.19 Å³ per atom, 4.73 g/cm³", "Neighbours: Ta has 6 Cl (2 at 2.47, 2 at 2.51 and 2 at 2.69 Å) and 1 Ta at 2.67 Å [TaCl₆ octahedron, angles 80 to 115°]. Cl1 has 2 Ta at 2.47 Å (65° apart). Cl2 has 2 Ta at 2.51 and 2.69 Å (100° apart).", "The strongest bonds, judged by their lengths, form layers, and the shortest contact between those is Cl–Cl at 3.56 Å.", "DFT ends in this structure both from the starting structure and from a learned potential's guess.", "Formation energy: −1.433 eV per atom, from bcc Ta (space group Im-3m) and Cl₂ molecules.", "Magnetism: no moments. No lower state came from starting with parallel or opposed spins.", "Band gap (vdW-DF2): 0.31 eV, indirect, from the zone-boundary point k = (0, 1, 0) to a point near k = (0.19, 1, 0.38). The least direct gap is 0.36 eV, at the zone-boundary point k = (0, 1, 0). Here k is in the reciprocal axes of the conventional cell."]}, "run_times": {"this_calculation": ["The learned potential PET-MAD, first guess at the structure, which DFT may not use (8 atoms): 10 s on 4 vCPUs (AMD EPYC).", "VASP, vdW-DF2 single point, 6 runs (8 atoms): from 30 s (45 k-points, light settings) to 2.0 min (128 k-points) on 16 vCPUs, summing to 6.4 min.", "The learned potential PET-OMat, finite-difference Hessian to precondition DFT's relaxation, 4 runs (8 atoms): 9 to 11 s each on 4 vCPUs (AMD EPYC), summing to 39 s.", "VASP, vdW-DF2 relaxation, 4 runs (8 atoms): from 55 s (3×3×3 k-mesh, 3 steps) to 4.9 min (48 k-points, 7 steps) on 16 vCPUs, summing to 13 min.", "VASP, vdW-DF2 single point with band energies (8 atoms, 96 k-points, bands at 211 k-points): 2.2 min on 16 vCPUs (AMD EPYC).", "Together these used 5.9 vCPU-hours."]}}